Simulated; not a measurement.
{"property": "XPS core-level shifts at a defect", "host": "β-Si₃N₄", "formula": "Si3N4", "space_group": "P6_3/m", "defect": "Pb on a site of Si", "symbol": "Pb_Si(0)", "charge": 0, "series": ["Core-level shifts of the host's atoms around a guest on a site of Si in β-Si₃N₄"], "method": "Every value is calculated by DFT, and not measured, in the plane-wave PAW program VASP 6.6.1. The cell has 168 sites, on a lattice from r²SCAN in our DFT code, with one mean-value k-point, a cutoff of 410 eV and the PAW files N, Pb_d and Si_GW. The start is the lowest state of this charge in an earlier search of many sites, shapes and spins, in r²SCAN and HSE06. Its relaxation is in the meta-GGA r²SCAN, as a closed shell. That state's bonds, charges and core levels are used to choose at most three atoms, within 5.5 Å of the defect. On that structure, r²SCAN, the screened hybrid HSE06 and the GGA PBEsol give each one's binding energy as the difference of two total energies (ΔSCF), without and with a whole core hole. Its electron leaves the cell, the valence electrons relax, and the atoms and the other core electrons are held. The hole has no spin, and there is no spin–orbit coupling. Such an energy holds a constant of the PAW file, so only its shift is given, from a reference in the same supercell. Our own code aligns each cell with the perfect one by its far atoms' core levels, and takes out the potential of a charged defect's images, as Kumagai and Oba's point charges (Phys. Rev. B 89, 195205) in the crystal's calculated static permittivity. Bader charges are from critic2, with the smooth valence density summed in the whole density's basins, so they can differ from all-electron ones. The warm-ups start from neutral atoms' density, which in a charged cell draws a harmless warning from VASP's mixer (BRMIX).", "definitions": "A positive shift is to a higher binding energy. It's that between two peaks of one sample, with one Fermi level, in the limit of few defects. A defect that moves the Fermi level also moves all the peaks together, which isn't counted. A charged defect's own potential is counted, with no screening by free carriers or by a nearby defect of the other sign. The initial-state part is from the Kohn–Sham core level in the ground state, and the screening part is the rest, which is negative where the electrons screen the hole better than at the reference. The final state is the one that an SCF with a closed shell reached, and there are no satellites, widths or intensities. Few atoms lie beside a dilute defect, so a shift doesn't show that its peak could be seen. A small v is a vacancy.", "lab_check": "This method missed its lab check, whose mark was a mean miss of 25%. On 36 shifts of a host's atom with one or two known bonds changed, r²SCAN's mean miss was 0.63 eV, or 56% of the measured shifts' mean size (59% in HSE06 and 52% in PBEsol). Of the 34 that were measured at 0.3 eV or more, it gave 33 the right sign and 1 almost no shift, but it gave the smaller shift of Si–H in silicon the wrong sign. All are lines of O, C, Si, Ge or As, so no metal's line was checked, and none was measured at a lone defect in a bulk crystal. They are of the same bond at a surface, at an interface or in a film, where its strain, screening and charge differ. Our shift was too large in 13 of the 14 where our defect was charged (mostly O–H), and too small in 15 of the 22 where it was neutral. On 6 shifts between two forms of a guest, mostly in heavily doped or implanted samples, r²SCAN's mean miss was 2.55 eV (89%), with every sign right. Most of that miss is from two shifts in SiO₂ between forms of opposite charge, which it made about 2.5 times too large.", "known_error": "In our tests in r²SCAN, a cell about twice as large moved 35 shifts at 16 charged defects by a mean 0.02 eV (1.5% of their mean size) and at most 0.08, and 12 shifts at 6 neutral ones by a mean 0.04 eV (6%) and at most 0.15, at a deep defect in silicon. A cutoff of 600 eV with harder PAW files for the light elements moved 20 shifts by a mean 0.01 eV (0.7%). Like atoms' core levels in the perfect cells differ by up to 0.04 eV, and mostly by under 0.01, so a shift of under 0.1 eV means little. Searching 47 defects again, with three times the random moves, found a state that was over 0.1 eV lower at 5 of their 154 stable charges (3%), all in oxides.", "notes": ["Pb's own line isn't given, as this defect is the reference for Pb's other forms in this crystal."], "lines": [{"line": "N 1s", "atom": "N3", "which": "the N whose bonds the defect changes most, or one of several such, which is on or near a site of its own, 2.0 Å from the nearest part of the defect", "neighbours_in_r²SCAN": "2 Si at 1.69 Å and 1 Pb at 2.04 Å", "Bader_charge_in_r²SCAN_e": -1.98, "against": "the line of N on the same kind of site in the perfect crystal", "shift_eV": {"r²SCAN": -0.47, "HSE06": -0.43, "PBEsol": -0.43}, "shift_from_the_mean_line_of_all_its_sites_eV": {"r²SCAN": -0.37, "HSE06": -0.33, "PBEsol": -0.34}, "agreement_between_methods": "The three methods agree on the sign. They span 0.04 eV, or 9% of their mean size.", "parts_in_r²SCAN_eV": {"initial_state": -0.03, "screening": -0.44}, "alignment_and_images_included_in_r²SCAN_eV": 0.11, "reference_sites_in_r²SCAN": [{"is_this_atom's": true, "share": 0.75, "neighbours": "3 Si at 1.73 to 1.74 Å", "Bader_charge_e": -2.31, "shift_from_the_mean_eV": 0.1}, {"share": 0.25, "neighbours": "3 Si at 1.73 Å", "Bader_charge_e": -2.31, "shift_from_the_mean_eV": -0.3}]}, {"line": "N 1s", "atom": "N6", "which": "of the N at and around the defect, the one with the largest initial-state shift, which is on or near a site of its own, 2.9 Å from the nearest part of the defect", "neighbours_in_r²SCAN": "3 Si at 1.76 Å", "Bader_charge_in_r²SCAN_e": -2.31, "against": "the line of N on the same kind of site in the perfect crystal", "shift_eV": {"r²SCAN": 0.29, "HSE06": 0.3, "PBEsol": 0.27}, "shift_from_the_mean_line_of_all_its_sites_eV": {"r²SCAN": 0.39, "HSE06": 0.41, "PBEsol": 0.37}, "agreement_between_methods": "The three methods agree on the sign. They span 0.03 eV, or 10% of their mean size.", "parts_in_r²SCAN_eV": {"initial_state": 0.4, "screening": -0.11}, "alignment_and_images_included_in_r²SCAN_eV": 0.11, "reference_sites_in_r²SCAN": [{"is_this_atom's": true, "share": 0.75, "neighbours": "3 Si at 1.73 to 1.74 Å", "Bader_charge_e": -2.31, "shift_from_the_mean_eV": 0.1}, {"share": 0.25, "neighbours": "3 Si at 1.73 Å", "Bader_charge_e": -2.31, "shift_from_the_mean_eV": -0.3}]}, {"line": "N 1s", "atom": "N5", "which": "of the N at and around the defect, the one with the largest negative initial-state shift, which is on or near a site of its own, 2.1 Å from the nearest part of the defect", "neighbours_in_r²SCAN": "2 Si at 1.69 Å and 1 Pb at 2.06 Å", "Bader_charge_in_r²SCAN_e": -2.04, "against": "the line of N on the same kind of site in the perfect crystal", "shift_eV": {"r²SCAN": -0.61, "HSE06": -0.59, "PBEsol": -0.57}, "shift_from_the_mean_line_of_all_its_sites_eV": {"r²SCAN": -0.51, "HSE06": -0.49, "PBEsol": -0.47}, "agreement_between_methods": "The three methods agree on the sign. They span 0.04 eV, or 7% of their mean size.", "parts_in_r²SCAN_eV": {"initial_state": -0.24, "screening": -0.37}, "alignment_and_images_included_in_r²SCAN_eV": 0.11, "reference_sites_in_r²SCAN": [{"is_this_atom's": true, "share": 0.75, "neighbours": "3 Si at 1.73 to 1.74 Å", "Bader_charge_e": -2.31, "shift_from_the_mean_eV": 0.1}, {"share": 0.25, "neighbours": "3 Si at 1.73 Å", "Bader_charge_e": -2.31, "shift_from_the_mean_eV": -0.3}]}], "structure_in_r²SCAN": {"shape": "One Pb lies on a 4-fold site of Si, with 4 N at 2.04 to 2.06 Å.", "largest_force_eV_per_Å": 0.03, "nearest_and_most_shifted_atoms": {"columns": "atom, x, y and z (Å from the defect's middle), Bader charge (e), and initial-state shift (eV; N 1s and Si 2p) from its own site in the perfect crystal, or for one of the defect's own atoms from its reference", "rows": ["Pb1 0.000 0.000 0.000 +1.77 –", "N2 -0.845 -0.632 -1.744 -1.98 -0.03", "N3 -0.844 -0.633 1.745 -1.98 -0.03", "N4 0.358 2.013 -0.002 -1.99 -0.04", "N5 1.897 -0.806 0.001 -2.04 -0.24", "N6 -2.423 1.677 -0.001 -2.31 +0.40", "Si7 0.104 -0.054 3.014 +3.09 -0.14", "Si8 0.104 -0.054 -3.014 +3.09 -0.14", "Si9 -1.111 2.846 -0.003 +3.09 -0.05", "Si10 -2.211 -1.605 -1.515 +3.09 -0.07", "Si11 -2.211 -1.605 1.519 +3.09 -0.07", "Si12 1.979 2.475 0.004 +3.09 -0.19", "Si13 2.594 -1.204 -1.485 +3.09 -0.19", "Si14 2.594 -1.203 1.487 +3.09 -0.18", "N15 -2.092 -2.479 0.002 -2.31 +0.23", "N16 0.304 1.671 2.895 -2.31 +0.21", "N17 0.304 1.671 -2.898 -2.31 +0.22"]}, "primitive_cell_Å": ["0.0000 0.0000 -2.9061", "3.8027 -6.5865 0.0000", "-7.6055 0.0000 0.0000"], "supercell_matrix": [[0, 2, 1], [0, 1, -1], [-4, -1, 0]], "nearest_image_Å": 13.2}, "run_times": ["r²SCAN relaxation in VASP, with core levels and a triplet's single point (168 atoms): 597 s on 16 vCPUs (Intel Xeon).", "r²SCAN relaxation of the perfect cell in VASP, with core levels and Bader charges (168 atoms): 447 s on 16 vCPUs (AMD EPYC).", "r²SCAN single point in VASP, and its Bader charges in critic2, 2 runs (168 atoms): 265 to 332 s each on 16 vCPUs (AMD EPYC).", "r²SCAN single points without a core hole and with each, in VASP, from a semilocal warm-up, 2 runs (168 atoms): 740 to 887 s each on 16 vCPUs (AMD EPYC).", "HSE06 single point without a core hole, in VASP, from a semilocal warm-up, 2 runs (168 atoms): 662 to 684 s each on 16 vCPUs (AMD EPYC, Intel Xeon).", "HSE06 single point with a core hole, in VASP, from a semilocal warm-up, 5 runs (168 atoms): 518 to 1,010 s each on 16 vCPUs (AMD EPYC, Intel Xeon).", "PBEsol single points without a core hole and with each, in VASP, from a semilocal warm-up, 2 runs (168 atoms): 309 to 475 s each on 16 vCPUs (AMD EPYC, Intel Xeon).", "PBEsol single point without a core hole, in VASP, from a semilocal warm-up (168 atoms): 168 s on 16 vCPUs (AMD EPYC)."]}